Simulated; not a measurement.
{"material": "WAlB", "space_group": "Cmcm (63)", "method": "Plane-wave PAW DFT in our DFT code, on a perfect, fully ordered crystal, which may really be disordered, or stable only at another pressure or temperature. The main method, r²SCAN, relaxed it at 0 K within its space group, and searched its primitive cell for a lower electronic or magnetic state. Its Fermi surface is in r²SCAN, PBEsol, LAK (the meta-GGA of Lebeda, Aschebrock and Kümmel), HSE06 and r²SCAN with spin–orbit coupling, all from that structure and any moments, with no further search. Spin–orbit coupling is left out unless it's named. The interpolated bands were cut into sheets at a row of energies, for a thermal mean at 295 K, and Chambers's formula was summed over the electrons' semiclassical orbits on them, without magnetic breakdown. Except in any section on phonons, the scattering isn't calculated. Every state is assumed to have either the same mean free path λ or the same relaxation time, whose size then cancels from the weak-field Hall coefficient. In r²SCAN with spin–orbit coupling the sheets are the program's coarser ones, since the run with the usual ones failed. The Hall tensors for assumed scattering in r²SCAN with spin–orbit coupling, at 295 K, and any bands' parts of them, come instead from further runs, in which our own code summed the weak-field limit of Chambers's formula over the sheets' triangles, with no orbits. Those sheets were cut at the usual accuracy, though in r²SCAN with spin–orbit coupling without the program's optional refinement.", "definitions": "The Hall tensor R is that of E = (R B) × J, and is negative for electrons. Its mean is a third of its trace. The Hall density is 1/|eR|, from that mean, and counts the carriers only for a single round pocket. ρλ is the resistivity times an equal path, and its mean is that of the mean conductivity. The Hall mobility is the size of the mean R over the mean resistivity, so in an anisotropic metal it mixes directions. It's left out where the anisotropy is extreme, or puts it above the mobility for every choice of axes. The ballistic conductance is per area of the named plane. x lies along a, y in the plane of a and b, and z at right angles to both.", "tests": "Our tests, as shares of a Hall tensor's largest component (or of 0.5e-10 m³/C, if that is more), for assumed scattering: in the main method, finer meshes and sheets moved about 4,000 metals' tensors at 0 K by a median 0.3%, about one in 100 by over 10%, and the worst by 56%. Our own sum over the triangles stands in for the orbits where the usual sheets failed, where ρλ differs over tenfold between directions, or where the tensors at 0 and 295 K lie very far apart. In PBEsol, VASP with BoltzTraP2 repeated 131 cells of up to 8 atoms within a median 2.5% for equal paths and 5% for equal times, though a tenth were over about 20% off, and the worst 73%. The finer settings moved the mean transverse magnetoresistance at 100 T nm by a median 0.3% of itself and up to 20%, where it's over 0.001%. HSE06's k-mesh is twice as coarse as the others', and neither it nor the phonons' meshes were tested.", "lab_check": "Our Hall coefficients missed their lab check, which was fixed beforehand for equal paths. In 15 nonmagnetic compounds at room temperature, two of them silicides and none an aluminide, the main method's differed from the measured ones by a median 59%, with one sign wrong, and 5 of 14 elements' signs were wrong too. For equal times the compounds' differed by 57%, with no sign wrong. With the phonons' own scattering they differed by 39%, with no sign wrong, in the 14 that gave a value. Most of the measurements are of films or were read off figures, and three doubtful ones were left out. Other studies of three of our worst misses, which we looked for only afterwards, differ from those used by up to tenfold and lie nearer to ours, so these figures may overstate our errors up to twofold.", "doubts": ["Some of these results are doubtful; see the notes after them."], "with_the_phonons'_scattering": {"method": "The linearised Boltzmann equation was solved at 295 K, at each functional's own 0 K lattice and without spin–orbit coupling, with harmonic phonons and their couplings from density-functional perturbation theory. It leaves out thermal expansion, anharmonicity, defects and all other scattering. The mean free path is ρλ over the resistivity, averaged over three axes.", "by_method": {"r²SCAN": {"Hall_coefficient_1e-10_m3_C": {"field along a": -6.81, "field along b": 0.197, "field along c": -5.65, "mean": -4.09}, "resistivity_uohm_cm": {"along a": 11.8, "along b": 56.0, "along c": 20.3, "mean": 19.7}, "mean_free_path_nm": 11.1, "Hall_mobility_cm2_V_s": 21.0, "cell_lengths_A": [3.203, 13.911, 3.106]}}, "the_resistivity's_lab_check": "This method missed its lab check. At room temperature the main method differed from the measured phonon-limited resistivities of 10 compounds by a factor of 1.6 on average (7 too low). Studies of one compound can differ by 70%. It differed from 16 less certain values, most of which include defects' resistance, by a factor of 1.9 on average (15 too low)."}, "Hall_coefficient_at_295_K_for_assumed_scattering_1e-10_m3_C": {"r²SCAN": {"equal_mean_free_paths": {"field along a": -12.3, "field along b": -5.94, "field along c": -8.6, "mean": -8.95}, "equal_relaxation_times": {"field along a": -9.86, "field along b": -1.98, "field along c": -6.43, "mean": -6.09}}, "PBEsol": {"equal_mean_free_paths": {"field along a": -11.3, "field along b": -5.71, "field along c": -8.59, "mean": -8.53}, "equal_relaxation_times": {"field along a": -8.91, "field along b": -2.71, "field along c": -6.47, "mean": -6.03}}, "LAK": {"equal_mean_free_paths": {"field along a": -12.7, "field along b": -6.92, "field along c": -9.08, "mean": -9.56}, "equal_relaxation_times": {"field along a": -9.7, "field along b": -2.46, "field along c": -6.46, "mean": -6.2}}, "HSE06": {"equal_mean_free_paths": {"field along a": -17.4, "field along b": -6.83, "field along c": -8.68, "mean": -11.0}, "equal_relaxation_times": {"field along a": -13.0, "field along b": -1.79, "field along c": -6.69, "mean": -7.17}}, "r²SCAN with spin–orbit coupling": {"equal_mean_free_paths": {"field along a": -15.7, "field along b": -6.87, "field along c": -12.3, "mean": -11.6}, "equal_relaxation_times": {"field along a": -9.27, "field along b": -0.983, "field along c": -6.4, "mean": -5.55}}}, "its_mean_for_equal_paths": {"sign": "All 5 methods with a value have it negative, though they share that assumption.", "range_across_methods_1e-10_m3_C": 3.07, "as_percent_of_their_mean_size": 31.0}, "from_that_mean": {"r²SCAN": {"sign": "as of electrons", "Hall_density_1e22_per_cm3": 0.698, "Hall_density_per_atom": 0.0805, "Hall_mobility_for_each_nm_of_path_cm2_V_s": 3.91}, "PBEsol": {"sign": "as of electrons", "Hall_density_1e22_per_cm3": 0.732, "Hall_density_per_atom": 0.0844, "Hall_mobility_for_each_nm_of_path_cm2_V_s": 3.86}, "LAK": {"sign": "as of electrons", "Hall_density_1e22_per_cm3": 0.653, "Hall_density_per_atom": 0.0753, "Hall_mobility_for_each_nm_of_path_cm2_V_s": 4.1}, "HSE06": {"sign": "as of electrons", "Hall_density_1e22_per_cm3": 0.569, "Hall_density_per_atom": 0.0656, "Hall_mobility_for_each_nm_of_path_cm2_V_s": 4.52}, "r²SCAN with spin–orbit coupling": {"sign": "as of electrons", "Hall_density_1e22_per_cm3": 0.537, "Hall_density_per_atom": 0.0619, "Hall_mobility_for_each_nm_of_path_cm2_V_s": 4.52}}, "by_band_in_r²SCAN_for_equal_paths": {"about": "The bands near the Fermi level, upwards in energy, but for those with next to no part. Two that a screw axis sticks together on a face of the zone count as one.", "bands": [{"percent_of_the_conductivity": 0.5, "part_of_the_mean_Hall_coefficient_1e-10_m3_C": 0.513}, {"percent_of_the_conductivity": 34.4, "part_of_the_mean_Hall_coefficient_1e-10_m3_C": 5.87}, {"percent_of_the_conductivity": 65.1, "part_of_the_mean_Hall_coefficient_1e-10_m3_C": -15.3}]}, "magnetoresistance": {"about": "The rise of the resistivity in a field, in % and to no finer than 0.001, for equal paths. It depends only on the field times the path. A mean is over fields and currents along x, y and z. These values have no lab check.", "transverse_mean": {"r²SCAN": {"100 T nm": 2.7, "1000 T nm": 71.0}, "PBEsol": {"100 T nm": 2.6, "1000 T nm": 71.0}, "LAK": {"100 T nm": 2.8, "1000 T nm": 73.0}, "HSE06": {"100 T nm": 2.7, "1000 T nm": 72.0}, "r²SCAN with spin–orbit coupling": {"100 T nm": 2.3, "1000 T nm": 68.0}}, "longitudinal_mean": {"r²SCAN": {"100 T nm": 1.3, "1000 T nm": 23.0}, "PBEsol": {"100 T nm": 1.2, "1000 T nm": 22.0}, "LAK": {"100 T nm": 1.3, "1000 T nm": 23.0}, "HSE06": {"100 T nm": 1.3, "1000 T nm": 24.0}, "r²SCAN with spin–orbit coupling": {"100 T nm": 1.1, "1000 T nm": 21.0}}, "in_r²SCAN_at_100_T_nm": {"field along x": {"current along x": 0.9, "current along y": 2.0, "current along z": 1.0}, "field along y": {"current along x": 3.7, "current along y": 1.7, "current along z": 3.7}, "field along z": {"current along x": 2.4, "current along y": 3.5, "current along z": 1.2}}}, "Fermi_surface": {"r²SCAN": {"rho_lambda_1e-16_ohm_m2": {"along a": 14.1, "along b": 53.1, "along c": 24.2, "mean": 22.9}, "mean_speed_1e5_m_s": 5.7, "ballistic_conductance_1e15_S_m2": {"(001)": 0.313, "(100)": 0.442, "(010)": 0.194, "(110)": 0.433, "(101)": 0.38, "(011)": 0.308, "(111)": 0.377}}, "PBEsol": {"rho_lambda_1e-16_ohm_m2": {"along a": 13.8, "along b": 50.6, "along c": 23.1, "mean": 22.1}, "mean_speed_1e5_m_s": 5.52, "ballistic_conductance_1e15_S_m2": {"(001)": 0.327, "(100)": 0.454, "(010)": 0.202, "(110)": 0.445, "(101)": 0.394, "(011)": 0.322, "(111)": 0.39}}, "LAK": {"rho_lambda_1e-16_ohm_m2": {"along a": 14.5, "along b": 53.9, "along c": 24.4, "mean": 23.3}, "mean_speed_1e5_m_s": 5.79, "ballistic_conductance_1e15_S_m2": {"(001)": 0.309, "(100)": 0.432, "(010)": 0.192, "(110)": 0.423, "(101)": 0.373, "(011)": 0.304, "(111)": 0.37}}, "HSE06": {"rho_lambda_1e-16_ohm_m2": {"along a": 14.6, "along b": 65.8, "along c": 25.0, "mean": 24.3}, "mean_speed_1e5_m_s": 6.36, "ballistic_conductance_1e15_S_m2": {"(001)": 0.3, "(100)": 0.426, "(010)": 0.172, "(110)": 0.417, "(101)": 0.362, "(011)": 0.295, "(111)": 0.359}}, "r²SCAN with spin–orbit coupling": {"rho_lambda_1e-16_ohm_m2": {"along a": 15.8, "along b": 60.0, "along c": 27.0, "mean": 25.7}, "mean_speed_1e5_m_s": 5.25, "ballistic_conductance_1e15_S_m2": {"(001)": 0.278, "(100)": 0.393, "(010)": 0.173, "(110)": 0.385, "(101)": 0.34, "(011)": 0.274, "(111)": 0.337}}}, "at_0_K": {"Hall_coefficient_1e-10_m3_C": {"r²SCAN": {"equal_mean_free_paths": {"field along a": -12.3, "field along b": -6.0, "field along c": -8.35, "mean": -8.88}, "equal_relaxation_times": {"field along a": -10.5, "field along b": -2.35, "field along c": -6.48, "mean": -6.43}}}, "largest_change_of_a_component_with_finer_meshes_and_sheets_in_r²SCAN": {"equal_mean_free_paths": {"1e-10_m3_C": 0.012, "percent_of_the_largest_component": 0.1}, "equal_relaxation_times": {"1e-10_m3_C": 0.016, "percent_of_the_largest_component": 0.2}}}, "copper_calculated_likewise": {"Hall_coefficient_at_295_K_1e-10_m3_C": {"with_the_phonons'_scattering": {"r²SCAN": -0.399, "PBEsol": -0.389, "RPBE": -0.477}, "equal_mean_free_paths": {"r²SCAN": -0.357, "PBEsol": -0.358, "LAK": -0.35, "HSE06": -0.375}, "equal_relaxation_times": {"r²SCAN": -0.452, "PBEsol": -0.453, "LAK": -0.444, "HSE06": -0.472}}, "transverse_magnetoresistance_at_100_T_nm_percent": {"r²SCAN": 0.027, "PBEsol": 0.027, "LAK": 0.027, "HSE06": 0.028}}, "structure_in_r²SCAN": {"conventional_cell": {"lengths_A": [3.2034, 13.911, 3.1062], "angles_deg": [90.0, 90.0, 90.0]}, "primitive_vectors_A": [[1.6017, -6.9555, 0.0], [1.6017, 6.9555, 0.0], [0.0, 0.0, 3.1062]], "fractional_sites": [["Al", 0.6999, 0.3001, 0.25], ["Al", 0.3001, 0.6999, 0.75], ["B", 0.5345, 0.4655, 0.25], ["B", 0.4655, 0.5345, 0.75], ["W", 0.0902, 0.9098, 0.75], ["W", 0.9098, 0.0902, 0.25]]}, "notes_on_the_results": {"doubts": ["For a field along at least one axis, the Hall coefficient's sign depends on the scattering.", "In r²SCAN its ρλ differs 3.8-fold between directions, so a polycrystal's Hall coefficient can lie far from this mean."]}, "run_times": ["r²SCAN relaxation of the crystal, with a search for lower electronic states, in our DFT code (6 atoms): 145 s on 32 vCPUs (AMD EPYC).", "r²SCAN Fermi sheets at 295 K, with their orbits in a magnetic field, in our DFT code (6 atoms): 179 s on 16 vCPUs (AMD EPYC).", "r²SCAN Fermi sheets at 0 K, with their orbits in a magnetic field, in our DFT code, 2 runs (6 atoms): 29 to 67 s each on 16 vCPUs (Intel Xeon).", "PBEsol Fermi sheets at 295 K, with their orbits in a magnetic field, in our DFT code (6 atoms): 219 s on 16 vCPUs (Intel Xeon).", "LAK Fermi sheets at 295 K, with their orbits in a magnetic field, in our DFT code (6 atoms): 188 s on 16 vCPUs (Intel Xeon).", "HSE06 Fermi sheets at 295 K, with their orbits in a magnetic field, in our DFT code (6 atoms): 123 s on 16 vCPUs (AMD EPYC).", "r²SCAN with spin–orbit coupling Fermi sheets at 295 K, with their orbits in a magnetic field, in our DFT code, in which at least one calculation stopped for want of memory: 157 s on 16 vCPUs (Intel Xeon).", "r²SCAN with spin–orbit coupling Fermi sheets at 295 K, with their orbits in a magnetic field, in our DFT code (6 atoms): 87 s on 16 vCPUs (Intel Xeon).", "r²SCAN phonons and their Hall coefficient, in our DFT code (6 atoms): 6,210 s on 32 vCPUs (AMD EPYC 9755).", "r²SCAN with spin–orbit coupling Fermi sheets at 295 K, for the sum over their triangles, in our DFT code (6 atoms): 52 s on 16 vCPUs (AMD EPYC)."]}